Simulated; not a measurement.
{"formula": "Cs3Sb2Cl9", "space_group": "P-3m1", "property": "band gap", "method": {"name": "HSE06, without phonons or spin–orbit coupling, but for the values that name the coupling", "program": "dft", "known_error": "In our tests on 31 oxides and halides of Zn, Cd, Ga, In, Ge, Sn or Sb, HSE06's gap was nearly always narrower than the measured one, by 0.55 eV on average."}, "notes": ["HSE06's band edges were sought on its k-mesh, at points where the ground state's bands lie at or near their edges, and where its own levels pointed to a narrower gap. So a place that symmetry doesn't fix is usually taken from those bands, and is only rough.", "The change that spin–orbit coupling makes to the gap is from HSE06 made self-consistent with it.", "Coordinates of k are in the reciprocal axes of the conventional cell."], "values": {"band_gap_eV": 2.9, "gap_type": "indirect", "valence_top_at": "Γ", "conduction_bottom_at": "near k = (0, 0.17, 0.42)", "least_direct_gap_eV": 2.99, "least_direct_gap_at": "Γ", "band_gap_with_spin_orbit_eV": 2.63, "least_direct_gap_with_spin_orbit_eV": 2.8}, "measured": ["Measured: optical gap 2.96 eV (powder, absorption edge).", "Measured on Cs3Sb2Cl9 (orthorhombic beta phase, Pnma): optical gap 2.98 eV (UV-vis diffuse reflectance).", "Measured: optical gap 3.09 eV (powder)."], "structure": {"cell": {"a": 7.497, "c": 9.231}, "sites": [["Cs", "1a", 0, 0, 0], ["Cs", "2d", "1/3", "2/3", 0.3311], ["Sb", "2d", "1/3", "2/3", 0.8094], ["Cl", "3e", 0.5, 0, 0], ["Cl", "6i", 0.1714, 0.8286, 0.6611]], "relaxed_in": "r²SCAN+rVV10", "starting_structure": "a calculated one from the Materials Project"}, "ground_state": {"method": "r²SCAN+rVV10", "program": "dft", "energy_above_hull_meV_per_atom": 0, "band_gap_eV": 2.44, "band_gap_with_spin_orbit_eV": 2.18, "magnetic_order": "none"}, "run_times": {"this_property": ["HSE06 single point with band energies, 2 runs (14 atoms, 18 k-points): 12 s (bands at 3 k-points) and 18 s (bands at 1 k-point) on 16 vCPUs (AMD EPYC).", "HSE06+SOC single point with band energies (14 atoms, 18 k-points, bands at 1 k-point): 67 s on 32 vCPUs (AMD EPYC).", "Together these used 44 vCPU-minutes."]}}